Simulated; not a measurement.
{"material": "amorphous SiO₂/largely crystalline HfO₂ with an oxide layer of 50% Al and 50% Ge", "family": "dipole layers between amorphous silica and largely crystalline hafnia", "design": {"dopant": "Ge", "codopant": "Al", "share": 50}, "added_cations_1e14_per_cm2": {"Al": 3.63, "Ge": 3.63}, "method": "Learned potentials made this structure. NEP89 quenched the two films, and PET-MAD relaxed them, and then, with every mass set to 25 u, melted the middle of the stack at 5000 K, held it at 3200 K for 4.5 ps, cooled it to 1400 K in 9 ps and then to 100 K, and relaxed it. r²SCAN at 500 eV (PAW, Γ point, dipole correction) then relaxed it for up to 12 steps, towards 0.12 eV/Å. Atoms tagged 0 stayed where the potentials put them, and those tagged 2 moved as one body. The undoped stacks' and crystalline oxides' values were calculated beforehand in the DFT code, with the same PAW files. A threshold shift is the vacuum step of a blank, which is the same stack with a layer of HfO₂, less this stack's.", "check_against_measurements": "This method missed its check: for six elements, differences between mean shifts were 0.32 V off, where 0.25 was allowed and predicting no change gives 0.44. That supports a large change's direction, and not its size. The other quantities are unchecked. Measured with Al alone, in other stacks: +40 mV for each 10¹⁴/cm² (Suarez-Segovia et al., IEEE Electron Device Letters), and +0.12 V for 0.56 nm of its oxide (Zheng et al., IEEE Transactions on Electron Devices, 2022). No measured shift was compared for Ge.", "limits": "There is no silicon channel, gate metal or fixed charge, and the layer was put at the interface by hand. The potentials have no explicit long-range electrostatics. PET-MAD's energies favour large dipoles more than r²SCAN's do, so it probably exaggerates differences between layers. The slab's free faces can set its gap. The melt's height is fixed by an assumed volume for each oxide, which the added thickness mostly repeats.", "note": "This is one small glass. Its step scatters from glass to glass by 0.6 to 1.2 V, depending on the layer, so only the mean of many is a prediction. A state's shares are as the DFT code divides it among the atoms, and another division would give other shares.", "zero_of_the_shifts": "The blank only adds HfO₂ to HfO₂, which should shift nothing, yet its vacuum step lies 0.26 ± 0.05 V from that of the stack with no layer, for an unknown cause. So the zero of these shifts is unsure by about that much, and those from the blank were mostly more negative than the measured ones.", "threshold_shift_of_all_cells_V": {"mean": 0.237, "standard_error": 0.084, "cells": 124, "mean_from_the_stack_with_no_layer": 0.502}, "r2SCAN": {"vacuum_step_hafnia_less_silica_eV": -2.634, "slab_gap_eV": 2.846, "highest_filled_state_shares": {"O": 0.94, "Si": 0.06, "Hf": 0.0, "Al": 0.0, "Ge": 0.0}, "lowest_empty_state_shares": {"O": 0.39, "Si": 0.0, "Hf": 0.61, "Al": 0.0, "Ge": 0.0}, "threshold_shift_V": 1.085, "largest_force_left_eV_per_angstrom": 0.807, "dopants": {"Al": {"effective_coordination_number": 3.86, "oxygen_bond_angstrom": 1.77, "share_of_its_oxygens_on_Si": 0.47, "share_of_its_oxygens_on_Hf": 0.47}, "Ge": {"effective_coordination_number": 3.93, "oxygen_bond_angstrom": 1.757, "share_of_its_oxygens_on_Si": 0.23, "share_of_its_oxygens_on_Hf": 0.46}}, "Si_O_Si_bridges": 41, "oxygens_on_one_Si": 13, "O_O_bonds": 0}, "structure_from_the_learned_potentials": {"cell_angstrom": [10.5, 10.5, 29.0], "elements": "O O Si O O O O O O O Si O O O Si Si O O Si Si O O Si Si O O Si O Si Si O Si Si Si Si Si O Si Si O Si O Si O O O O O Si O O O O O O Si O O O O O O O Si O O Si O O O O O Hf O O Hf O O O O O Hf Hf Hf O Hf O O O O Hf O O O Hf O O Hf Hf O O O O O O O Hf O O O Hf Hf Hf O O O O O O O O Hf O O O Hf Hf Hf O Hf O Hf O O Hf O O O O Hf Hf Hf O O Al O Ge O Al O O O Ge Ge O O O O O O Ge O Al O O Al", "tags": "0101110100101101000010010111110001110000000001010000111101111101111110002112122122111122222122111122112112122111211221212211211212222112112212211111111111111111111111", "positions_angstrom": [[8.918, 8.432, 8.426], [3.712, 10.46, 12.334], [9.775, 1.052, 7.192], [0.712, 0.311, 11.042], [9.98, 8.531, 10.882], [4.164, 4.813, 14.916], [4.837, 8.443, 8.023], [9.269, 5.719, 13.926], [6.283, 1.078, 8.639], [0.777, 1.049, 6.604], [8.341, 9.916, 14.056], [5.702, 6.305, 5.595], [5.139, 1.541, 10.964], [4.948, 6.75, 10.042], [7.134, 6.383, 6.467], [3.136, 9.083, 12.966], [3.78, 4.45, 5.34], [2.109, 9.531, 5.48], [1.842, 8.138, 6.321], [5.511, 2.351, 7.994], [7.12, 0.499, 13.842], [2.535, 3.349, 7.294], [4.111, 5.93, 5.991], [8.798, 3.309, 10.44], [6.579, 3.515, 7.771], [1.519, 8.962, 12.645], [0.502, 1.448, 9.942], [2.525, 2.63, 18.435], [0.196, 9.577, 11.928], [9.824, 7.672, 9.547], [4.159, 5.885, 7.615], [8.142, 3.76, 7.493], [2.794, 3.078, 8.863], [1.987, 4.782, 11.406], [4.233, 6.57, 11.503], [9.715, 4.584, 12.872], [8.94, 2.442, 6.892], [2.239, 0.499, 6.178], [9.228, 8.556, 6.835], [8.087, 7.658, 6.065], [5.133, 6.892, 8.458], [8.111, 5.044, 6.468], [3.501, 2.99, 6.029], [4.367, 2.756, 9.062], [4.866, 2.257, 6.519], [10.307, 2.74, 10.602], [2.849, 6.98, 5.672], [8.563, 4.239, 11.751], [3.508, 9.333, 8.353], [3.264, 0.193, 7.459], [6.653, 6.576, 8.01], [2.259, 8.384, 7.89], [10.429, 6.303, 9.303], [2.67, 6.239, 11.266], [5.007, 5.421, 12.324], [4.613, 10.489, 11.023], [0.204, 7.961, 6.378], [2.235, 4.176, 9.899], [7.784, 2.017, 10.577], [7.87, 8.378, 14.036], [6.224, 9.997, 10.748], [6.959, 3.2, 14.992], [8.663, 4.085, 9.004], [6.536, 1.062, 10.26], [3.65, 9.827, 9.874], [0.502, 5.03, 12.011], [5.386, 5.588, 15.804], [1.925, 1.759, 9.28], [10.023, 3.162, 13.713], [9.102, 10.183, 6.583], [2.8, 1.732, 5.247], [9.939, 0.973, 8.812], [10.35, 7.99, 23.326], [5.135, 10.451, 20.016], [5.159, 2.654, 19.357], [6.849, 2.742, 23.329], [1.505, 4.789, 20.128], [1.602, 4.035, 23.701], [3.349, 1.266, 21.939], [5.264, 5.161, 20.042], [10.348, 9.241, 21.743], [3.35, 2.74, 23.327], [6.869, 8.896, 19.644], [10.477, 9.052, 19.719], [8.806, 7.922, 19.567], [8.704, 6.512, 18.123], [8.6, 1.596, 23.753], [3.349, 6.517, 21.941], [6.851, 6.516, 21.941], [8.598, 9.285, 23.701], [8.6, 5.404, 22.228], [4.984, 2.472, 13.491], [10.35, 6.519, 21.937], [1.598, 1.594, 23.751], [1.547, 1.016, 17.79], [6.87, 5.879, 15.264], [3.429, 9.297, 14.531], [10.173, 3.897, 19.66], [3.35, 7.99, 23.328], [5.099, 1.594, 23.752], [1.622, 10.347, 19.971], [5.062, 7.947, 19.95], [10.349, 1.268, 21.94], [3.528, 8.161, 17.981], [8.53, 5.208, 20.073], [5.1, 6.844, 23.753], [5.313, 1.068, 18.029], [6.849, 9.24, 21.744], [10.349, 3.991, 21.746], [6.822, 7.307, 18.244], [4.873, 6.637, 18.341], [8.666, 1.136, 18.571], [6.851, 7.989, 23.328], [4.681, 6.991, 16.23], [1.87, 6.366, 16.702], [5.095, 4.035, 23.701], [8.596, 4.036, 23.703], [2.722, 3.898, 12.549], [6.85, 1.267, 21.941], [3.212, 5.504, 18.584], [8.602, 6.844, 23.753], [5.099, 0.154, 22.228], [8.619, 10.404, 20.154], [1.236, 7.624, 19.324], [3.349, 3.99, 21.743], [3.451, 3.858, 19.624], [6.835, 3.891, 19.477], [1.598, 0.155, 22.226], [1.048, 1.47, 15.945], [5.099, 5.405, 22.229], [5.099, 9.284, 23.701], [8.598, 0.156, 22.228], [6.849, 3.989, 21.745], [6.947, 10.319, 18.192], [3.476, 9.31, 19.588], [1.598, 9.285, 23.699], [3.451, 0.211, 18.025], [8.406, 2.652, 19.912], [3.35, 9.239, 21.744], [10.35, 2.74, 23.329], [2.838, 8.151, 15.97], [1.599, 5.405, 22.229], [1.598, 6.844, 23.753], [10.037, 10.126, 18.002], [1.547, 6.088, 18.469], [9.035, 10.241, 15.493], [2.361, 5.431, 15.237], [2.402, 6.883, 14.348], [10.025, 9.18, 16.408], [9.196, 7.516, 16.407], [9.391, 2.874, 16.454], [7.11, 2.344, 17.752], [0.226, 2.84, 15.257], [7.744, 3.46, 16.471], [10.426, 5.353, 18.243], [1.26, 9.233, 16.493], [0.028, 2.067, 18.778], [1.504, 3.994, 15.508], [5.463, 4.848, 17.266], [7.893, 4.682, 17.737], [6.039, 1.685, 14.559], [9.534, 10.082, 12.934], [8.241, 6.86, 14.741], [5.324, 1.161, 16.071], [4.152, 8.002, 12.278], [4.338, 4.034, 13.146]]}, "structure_after_r2SCAN": {"cell_angstrom": [10.5, 10.5, 29.0], "elements": "O O Si O O O O O O O Si O O O Si Si O O Si Si O O Si Si O O Si O Si Si O Si Si Si Si Si O Si Si O Si O Si O O O O O Si O O O O O O Si O O O O O O O Si O O Si O O O O O Hf O O Hf O O O O O Hf Hf Hf O Hf O O O O Hf O O O Hf O O Hf Hf O O O O O O O Hf O O O Hf Hf Hf O O O O O O O O Hf O O O Hf Hf Hf O Hf O Hf O O Hf O O O O Hf Hf Hf O O Al O Ge O Al O O O Ge Ge O O O O O O Ge O Al O O Al", "tags": "0101110100101101000010010111110001110000000001010000111101111101111110002112122122111122222122111122112112122111211221212211211212222112112212211111111111111111111111", "positions_angstrom": [[8.918, 8.432, 8.426], [3.84, 10.323, 12.424], [9.775, 1.052, 7.192], [0.702, 0.3, 11.063], [10.083, 8.458, 10.833], [4.224, 4.657, 14.723], [4.837, 8.443, 8.023], [9.327, 5.478, 13.977], [6.283, 1.078, 8.639], [0.777, 1.049, 6.604], [8.345, 9.674, 13.99], [5.702, 6.305, 5.595], [5.09, 1.489, 10.936], [4.988, 6.762, 10.035], [7.134, 6.383, 6.467], [3.201, 8.938, 12.993], [3.78, 4.45, 5.34], [2.109, 9.531, 5.48], [1.842, 8.138, 6.321], [5.511, 2.351, 7.994], [7.108, 0.232, 13.737], [2.535, 3.349, 7.294], [4.111, 5.93, 5.991], [8.774, 3.272, 10.411], [6.579, 3.515, 7.771], [1.6, 8.896, 12.592], [0.498, 1.43, 9.945], [2.51, 1.865, 18.361], [0.261, 9.497, 11.895], [9.873, 7.63, 9.486], [4.159, 5.885, 7.615], [8.142, 3.76, 7.493], [2.794, 3.078, 8.863], [1.964, 4.858, 11.398], [4.279, 6.509, 11.462], [9.737, 4.455, 12.802], [8.94, 2.442, 6.892], [2.239, 0.499, 6.178], [9.228, 8.556, 6.835], [8.087, 7.658, 6.065], [5.133, 6.892, 8.458], [8.111, 5.044, 6.468], [3.501, 2.99, 6.029], [4.367, 2.756, 9.062], [4.866, 2.257, 6.519], [10.291, 2.724, 10.594], [2.849, 6.98, 5.672], [8.539, 4.196, 11.727], [3.508, 9.333, 8.353], [3.264, 0.193, 7.459], [6.653, 6.576, 8.01], [2.259, 8.384, 7.89], [10.487, 6.274, 9.207], [2.692, 6.278, 11.216], [5.039, 5.261, 12.14], [4.627, 10.42, 11.035], [0.204, 7.961, 6.378], [2.288, 4.136, 9.979], [7.761, 1.984, 10.581], [7.939, 8.114, 13.955], [6.238, 9.972, 10.75], [7.011, 2.882, 14.83], [8.663, 4.085, 9.004], [6.511, 1.034, 10.249], [3.629, 9.782, 9.903], [0.466, 5.072, 11.948], [5.364, 5.349, 15.718], [1.921, 1.764, 9.291], [10.169, 2.989, 13.484], [9.102, 10.183, 6.583], [2.8, 1.732, 5.247], [9.939, 0.973, 8.812], [10.253, 7.382, 23.179], [5.054, 9.97, 19.896], [5.129, 2.159, 19.062], [6.753, 2.134, 23.181], [1.434, 4.092, 20.022], [1.506, 3.428, 23.553], [3.253, 0.659, 21.792], [5.106, 4.602, 19.88], [10.251, 8.634, 21.595], [3.253, 2.133, 23.179], [6.739, 8.366, 19.475], [10.263, 8.524, 19.568], [8.567, 7.404, 19.616], [8.728, 6.014, 18.14], [8.503, 0.988, 23.606], [3.253, 5.91, 21.794], [6.754, 5.909, 21.793], [8.502, 8.677, 23.553], [8.503, 4.797, 22.081], [4.972, 2.33, 13.353], [10.254, 5.912, 21.79], [1.502, 0.986, 23.604], [1.422, 0.388, 17.461], [6.804, 5.666, 15.133], [3.402, 9.043, 14.591], [10.134, 3.285, 19.464], [3.253, 7.383, 23.181], [5.003, 0.987, 23.605], [1.526, 9.646, 19.832], [4.937, 7.463, 19.801], [10.252, 0.66, 21.793], [3.044, 7.414, 18.107], [8.519, 4.664, 19.916], [5.004, 6.237, 23.605], [5.207, 0.586, 17.741], [6.752, 8.632, 21.597], [10.252, 3.384, 21.599], [6.729, 6.696, 18.205], [4.68, 6.077, 18.299], [8.53, 0.592, 18.411], [6.754, 7.382, 23.18], [4.623, 6.722, 16.259], [1.755, 5.934, 16.274], [4.999, 3.428, 23.554], [8.5, 3.429, 23.555], [2.659, 4.103, 12.726], [6.753, 0.66, 21.794], [2.993, 4.843, 18.285], [8.505, 6.236, 23.606], [5.003, -0.453, 22.08], [8.501, 9.865, 20.003], [0.434, 6.878, 18.718], [3.253, 3.383, 21.596], [3.305, 3.259, 19.429], [6.763, 3.391, 19.261], [1.502, -0.453, 22.078], [1.017, 1.124, 15.719], [5.003, 4.797, 22.081], [5.002, 8.677, 23.554], [8.502, -0.452, 22.08], [6.753, 3.382, 21.598], [6.798, 9.814, 18.009], [3.422, 8.855, 19.442], [1.501, 8.678, 23.552], [3.443, -0.481, 17.706], [8.297, 2.119, 19.726], [3.253, 8.632, 21.596], [10.253, 2.133, 23.181], [2.784, 7.756, 15.907], [1.502, 4.798, 22.081], [1.502, 6.237, 23.606], [9.91, 9.596, 17.882], [1.388, 5.538, 17.944], [8.96, 9.942, 15.484], [2.358, 5.082, 14.725], [2.448, 6.697, 14.119], [9.913, 8.742, 16.291], [9.102, 7.124, 16.381], [9.514, 2.753, 16.183], [7.153, 1.848, 17.474], [0.334, 2.586, 15.033], [7.832, 3.055, 16.3], [10.371, 4.581, 17.952], [1.175, 8.932, 16.37], [-0.088, 1.482, 18.502], [1.756, 3.559, 15.295], [5.37, 4.482, 17.098], [7.796, 4.252, 17.595], [6.01, 1.451, 14.372], [9.589, 9.904, 12.947], [8.22, 6.596, 14.71], [5.219, 0.888, 15.831], [4.26, 7.877, 12.334], [4.411, 3.914, 13.016]]}, "run_times": ["melt and quench of 2 cells with the learned potential PET-MAD, 64 runs (166 atoms): 2,075 to 5,449 s each on 4 vCPUs (AMD EPYC, Intel Xeon).", "r²SCAN relaxation, 128 runs (166 atoms): 101 to 726 s each on 16 vCPUs (AMD EPYC, Intel Xeon).", "HSE06 single point, 4 runs (166 atoms): 355 to 490 s each on 16 vCPUs (AMD EPYC)."]}